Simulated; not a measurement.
{"series": "As in place of the Si on the dangling bonds in a stack of SiO₂ on Si₃N₄", "what_changes": "the site", "about": "These values are gathered from the members' own records, and the series may have further members that aren't given here. A pair of members is compared in the methods that have both. The methods disagree on it if two put it in opposite orders, each by more than any stated margin, and it's otherwise too close to tell if one is within that margin. Signs are counted likewise. A percentage is null where the mean size is within the margin. Agreement between methods doesn't show that they're right.", "quantities": [{"quantity": "the energy that passivation takes up, in eV, with atoms exchanged with their elements and the Fermi level at mid-gap in amorphous Si₃N₄", "methods_and_checks": ["Plane-wave PAW DFT, with waves that fade out about a cutoff of 510 eV and end at 561, the one k-point (¼, ¼, ¼) and 0.01 eV of Gaussian smearing. The meta-GGA r²SCAN and the screened hybrid HSE06 each relaxed all the atoms, at a fixed lattice. The learned potential PET-MAD proposed the forms. Each defect is in its lowest held charge, and a group such as OH is whole unless a note says otherwise. A layer's band edges are calculated apart, in the same functional on a k-mesh, and lined up by the potential at its inner atoms. They are the bulk material's, and lack a thin layer's confinement, though a monolayer's are those of the lone sheet. A crystal's have r²SCAN's shift from spin–orbit coupling, which nothing else has, and a glass's lie in the tails of its bands. Against 10 measured activation energies of H₂'s reaction with dangling bonds and of the H's loss, with zero-point terms, HSE06 was 0.35 eV off on average (16% of their size). That missed our marks, but beat predicting no change between like cases. The others' mean misses were: HISS 0.36 eV (17%), r²SCAN 0.39 eV (18%). At the Si and Ge of a channel, its barriers counted from H₂ in the gas were on average 0.33 eV too low (21%), and its energies to free an H atom 0.48 eV too high (18%). Some of the measured barriers count from H₂ dissolved in the oxide, which could move that first error by 0.1 eV (6%) either way. Those are all in Si, SiGe, SiC or SiO₂, and no other material's, passivant's or step's energy was checked. r²SCAN's anharmonic X–H stretches were on average 2.6% from 12 measured ones, some of them on free surfaces. That failed our check, as it did no better between like cases than predicting no change. Against 10 measured levels of dangling bonds at Si and SiC under SiO₂, HSE06 was 0.58 eV off on average (28% of the gap). That failed our check, as it did no better between like cases than predicting no change. On Si its +1/0 levels were on average 0.31 eV too low (28%), and its 0/−1 levels 0.13 eV too high (12%). On SiC those of a C adatom over a second-layer C, which may not be the measured centre, were 2.01 eV too high (62%). Against 46 measured levels of main-group defects in bulk crystals, placed in the middle of such stacks' channels, HSE06 gave a value for 43, and was 0.13 eV off on average (7% of the gap). That missed our marks, but beat predicting no change between like cases. Against 24 measured levels of transition metals placed likewise, HSE06 was 0.18 eV off on average (13% of the gap). That passed our check. Against 9 measured levels in insulators, which are less surely assigned, HSE06 gave a value for 7, and was 0.54 eV off on average (8% of the insulator's calculated gap), mostly too low. That missed our marks, but beat predicting no change between like cases. Against 36 measured valence offsets at insulators, HSE06 was 0.73 eV off on average (36% of their size), mostly too low. That missed our marks, but beat predicting no change between like cases. HSE06's isotropic hyperfine couplings were a median of 22% from 9 measured ones. That missed our marks, but beat predicting no change between like cases. For SiO₂ on Si₃N₄, the HSE06 barrier for holes from amorphous Si₃N₄ into amorphous SiO₂, as a mean over its interfaces, is 0.28 eV (11%) under one laboratory's measurement. At the nitride's K centre (a dangling bond on Si with three N behind it), HSE06 had the neutral's spin on that Si, as measured, at 6 of 6 sites, and the measured negative U at 2 of 6 sites (with no value at 1). The mean of its two levels was 1.22 eV too low (27% of the gap). This is no independent check. "], "members": [{"member": "a dangling bond on Si, backed by three N, at H91, 6.8 Å into the amorphous Si₃N₄ from interface 1, Si₃N₄ under SiO₂", "note": "At mid-gap HSE06 has the charge +1 when bare, and 0 with the passivant. Bare: In r²SCAN charge 0 lies 0.72 eV lower, by its relaxation alone, once the defect has moved to a site nearby, which isn't counted here.", "HSE06": 2.77, "HISS": 3.0, "r²SCAN": 2.58}, {"member": "a dangling bond on Si, backed by three N, at H95, 2.0 Å into the amorphous Si₃N₄ from interface 1, Si₃N₄ under SiO₂", "note": "With the passivant: In HSE06's charge −2 every held start rebonded, so that the defect left the site at which it was made, or spread into the glass. A level to a charge that stayed includes that rearrangement, which needn't be undone when the carrier returns. ", "HSE06": 0.76, "HISS": 0.86, "r²SCAN": 0.89}, {"member": "a dangling bond on Si, backed by two N and one O, at H93, 0.7 Å into the amorphous Si₃N₄ from interface 2, Si₃N₄ under SiO₂", "note": "With the passivant: In HSE06's charge −2 the substitute has changed its bonds, so that the defect left the site at which it was made. Such a charge's energies and levels include that rearrangement.", "HSE06": 1.03, "HISS": 1.17, "r²SCAN": 1.19}], "agreement": {"margin": 0.05, "all methods": {"on_each_member's_sign": {"agree": 3, "disagree": 0}, "on_each_pair's_order": {"agree": 3, "disagree": 0}}, "HISS against HSE06": {"on_each_member's_sign": {"agree": 3, "disagree": 0}, "on_each_pair's_order": {"agree": 3, "disagree": 0}, "mean_difference": 0.157, "mean_absolute_difference_as_percent_of_the_mean_size": 10.3, "mean_absolute_difference_in_changes_between_members_as_percent_of_their_mean_size": 6.5}, "r²SCAN against HSE06": {"on_each_member's_sign": {"agree": 3, "disagree": 0}, "on_each_pair's_order": {"agree": 3, "disagree": 0}, "mean_difference": 0.0333, "mean_absolute_difference_as_percent_of_the_mean_size": 10.5, "mean_absolute_difference_in_changes_between_members_as_percent_of_their_mean_size": 17.4}}}, {"quantity": "the level 0/−1 with the passivant, in eV over the valence edge of amorphous Si₃N₄", "methods_and_checks": ["Plane-wave PAW DFT, with waves that fade out about a cutoff of 510 eV and end at 561, the one k-point (¼, ¼, ¼) and 0.01 eV of Gaussian smearing. The meta-GGA r²SCAN and the screened hybrid HSE06 each relaxed all the atoms, at a fixed lattice. The learned potential PET-MAD proposed the forms. Each defect is in its lowest held charge, and a group such as OH is whole unless a note says otherwise. A layer's band edges are calculated apart, in the same functional on a k-mesh, and lined up by the potential at its inner atoms. They are the bulk material's, and lack a thin layer's confinement, though a monolayer's are those of the lone sheet. A crystal's have r²SCAN's shift from spin–orbit coupling, which nothing else has, and a glass's lie in the tails of its bands. Against 10 measured activation energies of H₂'s reaction with dangling bonds and of the H's loss, with zero-point terms, HSE06 was 0.35 eV off on average (16% of their size). That missed our marks, but beat predicting no change between like cases. The others' mean misses were: HISS 0.36 eV (17%), r²SCAN 0.39 eV (18%). At the Si and Ge of a channel, its barriers counted from H₂ in the gas were on average 0.33 eV too low (21%), and its energies to free an H atom 0.48 eV too high (18%). Some of the measured barriers count from H₂ dissolved in the oxide, which could move that first error by 0.1 eV (6%) either way. Those are all in Si, SiGe, SiC or SiO₂, and no other material's, passivant's or step's energy was checked. r²SCAN's anharmonic X–H stretches were on average 2.6% from 12 measured ones, some of them on free surfaces. That failed our check, as it did no better between like cases than predicting no change. Against 10 measured levels of dangling bonds at Si and SiC under SiO₂, HSE06 was 0.58 eV off on average (28% of the gap). That failed our check, as it did no better between like cases than predicting no change. On Si its +1/0 levels were on average 0.31 eV too low (28%), and its 0/−1 levels 0.13 eV too high (12%). On SiC those of a C adatom over a second-layer C, which may not be the measured centre, were 2.01 eV too high (62%). Against 46 measured levels of main-group defects in bulk crystals, placed in the middle of such stacks' channels, HSE06 gave a value for 43, and was 0.13 eV off on average (7% of the gap). That missed our marks, but beat predicting no change between like cases. Against 24 measured levels of transition metals placed likewise, HSE06 was 0.18 eV off on average (13% of the gap). That passed our check. Against 9 measured levels in insulators, which are less surely assigned, HSE06 gave a value for 7, and was 0.54 eV off on average (8% of the insulator's calculated gap), mostly too low. That missed our marks, but beat predicting no change between like cases. Against 36 measured valence offsets at insulators, HSE06 was 0.73 eV off on average (36% of their size), mostly too low. That missed our marks, but beat predicting no change between like cases. HSE06's isotropic hyperfine couplings were a median of 22% from 9 measured ones. That missed our marks, but beat predicting no change between like cases. For SiO₂ on Si₃N₄, the HSE06 barrier for holes from amorphous Si₃N₄ into amorphous SiO₂, as a mean over its interfaces, is 0.28 eV (11%) under one laboratory's measurement. At the nitride's K centre (a dangling bond on Si with three N behind it), HSE06 had the neutral's spin on that Si, as measured, at 6 of 6 sites, and the measured negative U at 2 of 6 sites (with no value at 1). The mean of its two levels was 1.22 eV too low (27% of the gap). This is no independent check. "], "members": [{"member": "a dangling bond on Si, backed by three N, at H91, 6.8 Å into the amorphous Si₃N₄ from interface 1, Si₃N₄ under SiO₂", "note": "In HSE06 these two charges are never the lowest together. Bare: In r²SCAN charge 0 lies 0.72 eV lower, by its relaxation alone, once the defect has moved to a site nearby, which isn't counted here.", "HSE06": 3.17, "HISS": 3.74, "TASK": 2.58, "r²SCAN": 2.4}, {"member": "a dangling bond on Si, backed by two N and one O, at H93, 0.7 Å into the amorphous Si₃N₄ from interface 2, Si₃N₄ under SiO₂", "note": "With the passivant: In HSE06's charge −2 the substitute has changed its bonds, so that the defect left the site at which it was made. Such a charge's energies and levels include that rearrangement.", "HSE06": 2.59, "HISS": 3.06, "TASK": 1.9, "r²SCAN": 1.82}], "agreement": {"margin": 0.05, "HISS against HSE06": {"on_each_member's_sign": {"agree": 2, "disagree": 0}, "on_each_pair's_order": {"agree": 1, "disagree": 0}, "mean_difference": 0.52, "mean_absolute_difference_as_percent_of_the_mean_size": 18.1, "mean_absolute_difference_in_changes_between_members_as_percent_of_their_mean_size": 17.2}, "TASK against HSE06": {"on_each_member's_sign": {"agree": 2, "disagree": 0}, "on_each_pair's_order": {"agree": 1, "disagree": 0}, "mean_difference": -0.64, "mean_absolute_difference_as_percent_of_the_mean_size": 22.2, "mean_absolute_difference_in_changes_between_members_as_percent_of_their_mean_size": 17.2}, "r²SCAN against HSE06": {"on_each_member's_sign": {"agree": 2, "disagree": 0}, "on_each_pair's_order": {"agree": 1, "disagree": 0}, "mean_difference": -0.77, "mean_absolute_difference_as_percent_of_the_mean_size": 26.7, "mean_absolute_difference_in_changes_between_members_as_percent_of_their_mean_size": 0.0}}}, {"quantity": "the level 0/−2 with the passivant, in eV over the valence edge of amorphous Si₃N₄", "methods_and_checks": ["Plane-wave PAW DFT, with waves that fade out about a cutoff of 510 eV and end at 561, the one k-point (¼, ¼, ¼) and 0.01 eV of Gaussian smearing. The meta-GGA r²SCAN and the screened hybrid HSE06 each relaxed all the atoms, at a fixed lattice. The learned potential PET-MAD proposed the forms. Each defect is in its lowest held charge, and a group such as OH is whole unless a note says otherwise. A layer's band edges are calculated apart, in the same functional on a k-mesh, and lined up by the potential at its inner atoms. They are the bulk material's, and lack a thin layer's confinement, though a monolayer's are those of the lone sheet. A crystal's have r²SCAN's shift from spin–orbit coupling, which nothing else has, and a glass's lie in the tails of its bands. Against 10 measured activation energies of H₂'s reaction with dangling bonds and of the H's loss, with zero-point terms, HSE06 was 0.35 eV off on average (16% of their size). That missed our marks, but beat predicting no change between like cases. The others' mean misses were: HISS 0.36 eV (17%), r²SCAN 0.39 eV (18%). At the Si and Ge of a channel, its barriers counted from H₂ in the gas were on average 0.33 eV too low (21%), and its energies to free an H atom 0.48 eV too high (18%). Some of the measured barriers count from H₂ dissolved in the oxide, which could move that first error by 0.1 eV (6%) either way. Those are all in Si, SiGe, SiC or SiO₂, and no other material's, passivant's or step's energy was checked. r²SCAN's anharmonic X–H stretches were on average 2.6% from 12 measured ones, some of them on free surfaces. That failed our check, as it did no better between like cases than predicting no change. Against 10 measured levels of dangling bonds at Si and SiC under SiO₂, HSE06 was 0.58 eV off on average (28% of the gap). That failed our check, as it did no better between like cases than predicting no change. On Si its +1/0 levels were on average 0.31 eV too low (28%), and its 0/−1 levels 0.13 eV too high (12%). On SiC those of a C adatom over a second-layer C, which may not be the measured centre, were 2.01 eV too high (62%). Against 46 measured levels of main-group defects in bulk crystals, placed in the middle of such stacks' channels, HSE06 gave a value for 43, and was 0.13 eV off on average (7% of the gap). That missed our marks, but beat predicting no change between like cases. Against 24 measured levels of transition metals placed likewise, HSE06 was 0.18 eV off on average (13% of the gap). That passed our check. Against 9 measured levels in insulators, which are less surely assigned, HSE06 gave a value for 7, and was 0.54 eV off on average (8% of the insulator's calculated gap), mostly too low. That missed our marks, but beat predicting no change between like cases. Against 36 measured valence offsets at insulators, HSE06 was 0.73 eV off on average (36% of their size), mostly too low. That missed our marks, but beat predicting no change between like cases. HSE06's isotropic hyperfine couplings were a median of 22% from 9 measured ones. That missed our marks, but beat predicting no change between like cases. For SiO₂ on Si₃N₄, the HSE06 barrier for holes from amorphous Si₃N₄ into amorphous SiO₂, as a mean over its interfaces, is 0.28 eV (11%) under one laboratory's measurement. At the nitride's K centre (a dangling bond on Si with three N behind it), HSE06 had the neutral's spin on that Si, as measured, at 6 of 6 sites, and the measured negative U at 2 of 6 sites (with no value at 1). The mean of its two levels was 1.22 eV too low (27% of the gap). This is no independent check. "], "members": [{"member": "a dangling bond on Si, backed by three N, at H91, 6.8 Å into the amorphous Si₃N₄ from interface 1, Si₃N₄ under SiO₂", "note": "Bare: In r²SCAN charge 0 lies 0.72 eV lower, by its relaxation alone, once the defect has moved to a site nearby, which isn't counted here.", "HSE06": 3.14, "HISS": 3.72, "TASK": 2.62, "r²SCAN": 2.46}, {"member": "a dangling bond on Si, backed by three N, at H95, 2.0 Å into the amorphous Si₃N₄ from interface 1, Si₃N₄ under SiO₂", "note": "With the passivant: In HSE06's charge −2 every held start rebonded, so that the defect left the site at which it was made, or spread into the glass. A level to a charge that stayed includes that rearrangement, which needn't be undone when the carrier returns. ", "HSE06": 3.85, "HISS": 4.48, "TASK": 3.39, "r²SCAN": 3.11}], "agreement": {"margin": 0.05, "HISS against HSE06": {"on_each_member's_sign": {"agree": 2, "disagree": 0}, "on_each_pair's_order": {"agree": 1, "disagree": 0}, "mean_difference": 0.605, "mean_absolute_difference_as_percent_of_the_mean_size": 17.3, "mean_absolute_difference_in_changes_between_members_as_percent_of_their_mean_size": 7.0}, "TASK against HSE06": {"on_each_member's_sign": {"agree": 2, "disagree": 0}, "on_each_pair's_order": {"agree": 1, "disagree": 0}, "mean_difference": -0.49, "mean_absolute_difference_as_percent_of_the_mean_size": 14.0, "mean_absolute_difference_in_changes_between_members_as_percent_of_their_mean_size": 8.5}, "r²SCAN against HSE06": {"on_each_member's_sign": {"agree": 2, "disagree": 0}, "on_each_pair's_order": {"agree": 1, "disagree": 0}, "mean_difference": -0.71, "mean_absolute_difference_as_percent_of_the_mean_size": 20.3, "mean_absolute_difference_in_changes_between_members_as_percent_of_their_mean_size": 8.5}}}, {"quantity": "the level −1/−2 with the passivant, in eV over the valence edge of amorphous Si₃N₄", "methods_and_checks": ["Plane-wave PAW DFT, with waves that fade out about a cutoff of 510 eV and end at 561, the one k-point (¼, ¼, ¼) and 0.01 eV of Gaussian smearing. The meta-GGA r²SCAN and the screened hybrid HSE06 each relaxed all the atoms, at a fixed lattice. The learned potential PET-MAD proposed the forms. Each defect is in its lowest held charge, and a group such as OH is whole unless a note says otherwise. A layer's band edges are calculated apart, in the same functional on a k-mesh, and lined up by the potential at its inner atoms. They are the bulk material's, and lack a thin layer's confinement, though a monolayer's are those of the lone sheet. A crystal's have r²SCAN's shift from spin–orbit coupling, which nothing else has, and a glass's lie in the tails of its bands. Against 10 measured activation energies of H₂'s reaction with dangling bonds and of the H's loss, with zero-point terms, HSE06 was 0.35 eV off on average (16% of their size). That missed our marks, but beat predicting no change between like cases. The others' mean misses were: HISS 0.36 eV (17%), r²SCAN 0.39 eV (18%). At the Si and Ge of a channel, its barriers counted from H₂ in the gas were on average 0.33 eV too low (21%), and its energies to free an H atom 0.48 eV too high (18%). Some of the measured barriers count from H₂ dissolved in the oxide, which could move that first error by 0.1 eV (6%) either way. Those are all in Si, SiGe, SiC or SiO₂, and no other material's, passivant's or step's energy was checked. r²SCAN's anharmonic X–H stretches were on average 2.6% from 12 measured ones, some of them on free surfaces. That failed our check, as it did no better between like cases than predicting no change. Against 10 measured levels of dangling bonds at Si and SiC under SiO₂, HSE06 was 0.58 eV off on average (28% of the gap). That failed our check, as it did no better between like cases than predicting no change. On Si its +1/0 levels were on average 0.31 eV too low (28%), and its 0/−1 levels 0.13 eV too high (12%). On SiC those of a C adatom over a second-layer C, which may not be the measured centre, were 2.01 eV too high (62%). Against 46 measured levels of main-group defects in bulk crystals, placed in the middle of such stacks' channels, HSE06 gave a value for 43, and was 0.13 eV off on average (7% of the gap). That missed our marks, but beat predicting no change between like cases. Against 24 measured levels of transition metals placed likewise, HSE06 was 0.18 eV off on average (13% of the gap). That passed our check. Against 9 measured levels in insulators, which are less surely assigned, HSE06 gave a value for 7, and was 0.54 eV off on average (8% of the insulator's calculated gap), mostly too low. That missed our marks, but beat predicting no change between like cases. Against 36 measured valence offsets at insulators, HSE06 was 0.73 eV off on average (36% of their size), mostly too low. That missed our marks, but beat predicting no change between like cases. HSE06's isotropic hyperfine couplings were a median of 22% from 9 measured ones. That missed our marks, but beat predicting no change between like cases. For SiO₂ on Si₃N₄, the HSE06 barrier for holes from amorphous Si₃N₄ into amorphous SiO₂, as a mean over its interfaces, is 0.28 eV (11%) under one laboratory's measurement. At the nitride's K centre (a dangling bond on Si with three N behind it), HSE06 had the neutral's spin on that Si, as measured, at 6 of 6 sites, and the measured negative U at 2 of 6 sites (with no value at 1). The mean of its two levels was 1.22 eV too low (27% of the gap). This is no independent check. "], "members": [{"member": "a dangling bond on Si, backed by three N, at H91, 6.8 Å into the amorphous Si₃N₄ from interface 1, Si₃N₄ under SiO₂", "note": "In HSE06 these two charges are never the lowest together. Bare: In r²SCAN charge 0 lies 0.72 eV lower, by its relaxation alone, once the defect has moved to a site nearby, which isn't counted here.", "HSE06": 3.12, "HISS": 3.71, "TASK": 2.66, "r²SCAN": 2.52}, {"member": "a dangling bond on Si, backed by two N and one O, at H93, 0.7 Å into the amorphous Si₃N₄ from interface 2, Si₃N₄ under SiO₂", "note": "With the passivant: In HSE06's charge −2 the substitute has changed its bonds, so that the defect left the site at which it was made. Such a charge's energies and levels include that rearrangement.", "HSE06": 3.58, "HISS": 4.22, "TASK": 3.16, "r²SCAN": 2.93}], "agreement": {"margin": 0.05, "HISS against HSE06": {"on_each_member's_sign": {"agree": 2, "disagree": 0}, "on_each_pair's_order": {"agree": 1, "disagree": 0}, "mean_difference": 0.615, "mean_absolute_difference_as_percent_of_the_mean_size": 18.4, "mean_absolute_difference_in_changes_between_members_as_percent_of_their_mean_size": 10.9}, "TASK against HSE06": {"on_each_member's_sign": {"agree": 2, "disagree": 0}, "on_each_pair's_order": {"agree": 1, "disagree": 0}, "mean_difference": -0.44, "mean_absolute_difference_as_percent_of_the_mean_size": 13.1, "mean_absolute_difference_in_changes_between_members_as_percent_of_their_mean_size": 8.7}, "r²SCAN against HSE06": {"on_each_member's_sign": {"agree": 2, "disagree": 0}, "on_each_pair's_order": {"agree": 1, "disagree": 0}, "mean_difference": -0.625, "mean_absolute_difference_as_percent_of_the_mean_size": 18.7, "mean_absolute_difference_in_changes_between_members_as_percent_of_their_mean_size": 10.9}}}]}